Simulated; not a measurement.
{"formula": "Gd3AuO6", "space_group": "P-1", "property": "Mössbauer parameters", "of": {"nucleus": "155Gd"}, "method": {"name": "r²SCAN", "program": "dft", "known_error": "In our tests its isomer shifts missed 17 measured ones by 0.02 mm/s on average, of a range of 0.7."}, "notes": ["The parameters are for atoms at rest. Velocities are for the γ ray of 86.5 keV. The coupling is eQVzz, for the ground level's tabulated quadrupole moment Q of +1270 mb (Stone, IAEA, INDC(NDS)-0833, 2021). A site's number counts its element's sites in the structure's order.", "The isomer shift is against a source in SmPd₃, from the density at the nucleus by a straight line that is fitted to the measured shifts of 17 sites. Thirteen of those sites are in closely related silicides, and none is in an oxide. In our tests on three metals, Vzz was 0.4 to 1.6 times the measured one.", "Spin–orbit coupling is left out, which can move the gradients at and beside Gd and Au. In our tests it moved some heavy elements' by next to nothing, and Bi's in Bi₂Se₃ by over half.", "The gradients are those of the magnetic state, whose order, uneven filling of the orbitals or slight distortion can give a site a gradient or an asymmetry that the structure's symmetry forbids.", "The remaining notes are on the crystal's structure and ground state.", "The gap in r²SCAN is typically 20 to 30% too narrow, by our tests.", "r²SCAN can choose the wrong magnetic order, or give one to a crystal that really has none."], "structure": {"cell": {"a": 3.665, "b": 5.588, "c": 7.062, "alpha": 90.45, "beta": 102.84, "gamma": 91.15}, "sites": [["Gd", "1a", 0, 0, 0], ["Gd", "2i", 0.3898, 0.4708, 0.7346], ["Au", "1b", 0, 0, 0.5], ["O", "2i", 0.1277, 0.7955, 0.2918], ["O", "2i", 0.1587, 0.3059, 0.3876], ["O", "2i", 0.4811, 0.7438, 0.9759]], "relaxed_in": "r²SCAN", "starting_structure": "a measured one from the Crystallography Open Database"}, "values": {"sites": {"Gd1": {"isomer_shift_mm_per_s": 0.54, "quadrupole_coupling_mm_per_s": 13.54, "Vzz_1e21_V_per_m2": 30.8, "asymmetry": 0.1, "Vzz_axis": "at 65° to its shortest bond (to O)"}, "Gd2": {"isomer_shift_mm_per_s": 0.51, "quadrupole_coupling_mm_per_s": -2.8, "Vzz_1e21_V_per_m2": -6.36, "asymmetry": 0.39, "Vzz_axis": "at 17° to its shortest bond (to O)"}}, "mean_isomer_shift_mm_per_s": 0.52}, "ground_state": {"method": "r²SCAN", "program": "dft", "energy_above_hull_meV_per_atom": 0, "magnetic_order": "antiferromagnetic"}, "notes_on_the_results": {"notes": ["No hyperfine field is given, since in our tests at Eu and Gd its contact part was 3 to 8 times the whole measured field."]}, "run_times": {"this_property": ["r²SCAN single point with electric field gradients (20 atoms, 150 k-points, spin-polarised): 49 s on 16 vCPUs (AMD EPYC)."]}}